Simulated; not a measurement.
{"series": "Core levels after adsorption of CO2 on the close-packed faces of bare metals", "what_changes": "the metal", "about": "These values are gathered from the members' own records, and the series may have further members that aren't given here. A pair of members is compared in the methods that have both. The methods disagree on it if two put it in opposite orders, each by more than any stated margin, and it's otherwise too close to tell if one is within that margin. Signs are counted likewise. A percentage is null where the mean size is within the margin. Agreement between methods doesn't show that they're right.", "quantities": [{"quantity": "O 1s binding energy from the Fermi level, in eV", "methods_and_checks": ["Plane-wave PAW DFT in VASP 6.6.1, as the difference of total energies with and without a core hole, corrected on a surface for the hole's periodic images. Each functional takes the same structure, which r²SCAN+rVV10 in our DFT code relaxed, mostly from a learned potential's proposal. Each element's binding energies are tied to one measured line, so the functionals' agreement on their size shows little, and it's their changes between members that test them. The runs have a frozen core, and on our test molecules r²SCAN's 2p shifts of Al, Si, P and S were on average 6 to 7% larger than all-electron PySCF's, by up to 0.6 eV, and some metals' were off by as large a share or more. A small shift whose initial- and final-state parts nearly cancel can be off by a larger one. A member with unlike atoms of an element gives the sort that its note names. Unless the quantity names an element, that atom can be of another element from one member to the next, as the one that binds comes first. Outside metals each face has its own zero, its vacuum level, so a change of binding energy between faces includes that of their potentials, and spectra wouldn't show it as it stands. Members can differ in their site and coverage, and their own records have the known errors."], "members": [{"member": "bare Al(111)", "note": "1s of O in CO2, bonded to C, and to Al of the surface; its sort is unchecked against measurements", "r²SCAN": 531.11, "RPBE": 531.08, "PBEsol": 531.25}, {"member": "bare Mo(110)", "note": "1s of O in CO2, bonded to C, and to 2 Mo of the surface", "r²SCAN": 531.0, "RPBE": 531.05, "PBEsol": 531.23}, {"member": "bare Ru(0001)", "note": "1s of O in CO2, bonded to C, and to Ru of the surface", "r²SCAN": 530.23, "RPBE": 530.3, "PBEsol": 530.44}, {"member": "bare W(110)", "note": "1s of O in CO2, bonded to C, and to 2 W of the surface; its sort is unchecked against measurements", "r²SCAN": 531.29, "RPBE": 531.35, "PBEsol": 531.53}], "agreement": {"margin": 0.1, "all methods": {"on_each_member's_sign": {"agree": 4, "disagree": 0}, "on_each_pair's_order": {"agree": 5, "disagree": 0, "too_close_to_tell": 1}}, "RPBE against r²SCAN": {"on_each_member's_sign": {"agree": 4, "disagree": 0}, "on_each_pair's_order": {"agree": 5, "disagree": 0, "too_close_to_tell": 1}, "mean_difference": 0.0375, "mean_absolute_difference_as_percent_of_the_mean_size": 0.0, "mean_absolute_difference_in_changes_between_members_as_percent_of_their_mean_size": 9.4}, "PBEsol against r²SCAN": {"on_each_member's_sign": {"agree": 4, "disagree": 0}, "on_each_pair's_order": {"agree": 5, "disagree": 0, "too_close_to_tell": 1}, "mean_difference": 0.205, "mean_absolute_difference_as_percent_of_the_mean_size": 0.0, "mean_absolute_difference_in_changes_between_members_as_percent_of_their_mean_size": 9.7}}}, {"quantity": "shift from free CO2's O bonded to C, in eV", "methods_and_checks": ["Plane-wave PAW DFT in VASP 6.6.1, as the difference of total energies with and without a core hole, corrected on a surface for the hole's periodic images. Each functional takes the same structure, which r²SCAN+rVV10 in our DFT code relaxed, mostly from a learned potential's proposal. Each element's binding energies are tied to one measured line, so the functionals' agreement on their size shows little, and it's their changes between members that test them. The runs have a frozen core, and on our test molecules r²SCAN's 2p shifts of Al, Si, P and S were on average 6 to 7% larger than all-electron PySCF's, by up to 0.6 eV, and some metals' were off by as large a share or more. A small shift whose initial- and final-state parts nearly cancel can be off by a larger one. A member with unlike atoms of an element gives the sort that its note names. Unless the quantity names an element, that atom can be of another element from one member to the next, as the one that binds comes first. Outside metals each face has its own zero, its vacuum level, so a change of binding energy between faces includes that of their potentials, and spectra wouldn't show it as it stands. Members can differ in their site and coverage, and their own records have the known errors."], "members": [{"member": "bare Al(111)", "note": "1s of O in CO2, bonded to C, and to Al of the surface; counted from free CO2's O bonded to C; its sort is unchecked against measurements", "r²SCAN": -6.27, "RPBE": -6.21, "PBEsol": -6.07}, {"member": "bare Mo(110)", "note": "1s of O in CO2, bonded to C, and to 2 Mo of the surface; counted from free CO2's O bonded to C", "r²SCAN": -5.81, "RPBE": -5.76, "PBEsol": -5.45}, {"member": "bare Ru(0001)", "note": "1s of O in CO2, bonded to C, and to Ru of the surface; counted from free CO2's O bonded to C", "r²SCAN": -6.16, "RPBE": -6.09, "PBEsol": -5.81}, {"member": "bare W(110)", "note": "1s of O in CO2, bonded to C, and to 2 W of the surface; counted from free CO2's O bonded to C; its sort is unchecked against measurements", "r²SCAN": -5.24, "RPBE": -5.23, "PBEsol": -4.97}], "agreement": {"margin": 0.1, "all methods": {"on_each_member's_sign": {"agree": 4, "disagree": 0}, "on_each_pair's_order": {"agree": 6, "disagree": 0}}, "RPBE against r²SCAN": {"on_each_member's_sign": {"agree": 4, "disagree": 0}, "on_each_pair's_order": {"agree": 6, "disagree": 0}, "mean_difference": 0.0475, "mean_absolute_difference_as_percent_of_the_mean_size": 0.8, "mean_absolute_difference_in_changes_between_members_as_percent_of_their_mean_size": 5.5}, "PBEsol against r²SCAN": {"on_each_member's_sign": {"agree": 4, "disagree": 0}, "on_each_pair's_order": {"agree": 6, "disagree": 0}, "mean_difference": 0.295, "mean_absolute_difference_as_percent_of_the_mean_size": 5.0, "mean_absolute_difference_in_changes_between_members_as_percent_of_their_mean_size": 16.3}}}, {"quantity": "C 1s binding energy from the Fermi level, in eV", "methods_and_checks": ["Plane-wave PAW DFT in VASP 6.6.1, as the difference of total energies with and without a core hole, corrected on a surface for the hole's periodic images. Each functional takes the same structure, which r²SCAN+rVV10 in our DFT code relaxed, mostly from a learned potential's proposal. Each element's binding energies are tied to one measured line, so the functionals' agreement on their size shows little, and it's their changes between members that test them. The runs have a frozen core, and on our test molecules r²SCAN's 2p shifts of Al, Si, P and S were on average 6 to 7% larger than all-electron PySCF's, by up to 0.6 eV, and some metals' were off by as large a share or more. A small shift whose initial- and final-state parts nearly cancel can be off by a larger one. A member with unlike atoms of an element gives the sort that its note names. Unless the quantity names an element, that atom can be of another element from one member to the next, as the one that binds comes first. Outside metals each face has its own zero, its vacuum level, so a change of binding energy between faces includes that of their potentials, and spectra wouldn't show it as it stands. Members can differ in their site and coverage, and their own records have the known errors."], "members": [{"member": "bare Al(111)", "note": "1s of C in CO2, bonded to 2 O, and to Al of the surface; its sort is unchecked against measurements", "r²SCAN": 285.93, "RPBE": 285.83, "PBEsol": 286.01}, {"member": "bare Mo(110)", "note": "1s of C in CO2, bonded to 2 O, and to 2 Mo of the surface", "r²SCAN": 285.56, "RPBE": 285.55, "PBEsol": 285.74}, {"member": "bare Ru(0001)", "note": "1s of C in CO2, bonded to 2 O, and to 3 Ru of the surface", "r²SCAN": 286.15, "RPBE": 286.11, "PBEsol": 286.29}, {"member": "bare W(110)", "note": "1s of C in CO2, bonded to 2 O, and to 2 W of the surface; its sort is unchecked against measurements", "r²SCAN": 285.77, "RPBE": 285.75, "PBEsol": 285.94}], "agreement": {"margin": 0.1, "all methods": {"on_each_member's_sign": {"agree": 4, "disagree": 0}, "on_each_pair's_order": {"agree": 5, "disagree": 0, "too_close_to_tell": 1}}, "RPBE against r²SCAN": {"on_each_member's_sign": {"agree": 4, "disagree": 0}, "on_each_pair's_order": {"agree": 5, "disagree": 0, "too_close_to_tell": 1}, "mean_difference": -0.0425, "mean_absolute_difference_as_percent_of_the_mean_size": 0.0, "mean_absolute_difference_in_changes_between_members_as_percent_of_their_mean_size": 15.0}, "PBEsol against r²SCAN": {"on_each_member's_sign": {"agree": 4, "disagree": 0}, "on_each_pair's_order": {"agree": 5, "disagree": 0, "too_close_to_tell": 1}, "mean_difference": 0.143, "mean_absolute_difference_as_percent_of_the_mean_size": 0.0, "mean_absolute_difference_in_changes_between_members_as_percent_of_their_mean_size": 17.1}}}, {"quantity": "shift from free CO2's C bonded to 2 O, in eV", "methods_and_checks": ["Plane-wave PAW DFT in VASP 6.6.1, as the difference of total energies with and without a core hole, corrected on a surface for the hole's periodic images. Each functional takes the same structure, which r²SCAN+rVV10 in our DFT code relaxed, mostly from a learned potential's proposal. Each element's binding energies are tied to one measured line, so the functionals' agreement on their size shows little, and it's their changes between members that test them. The runs have a frozen core, and on our test molecules r²SCAN's 2p shifts of Al, Si, P and S were on average 6 to 7% larger than all-electron PySCF's, by up to 0.6 eV, and some metals' were off by as large a share or more. A small shift whose initial- and final-state parts nearly cancel can be off by a larger one. A member with unlike atoms of an element gives the sort that its note names. Unless the quantity names an element, that atom can be of another element from one member to the next, as the one that binds comes first. Outside metals each face has its own zero, its vacuum level, so a change of binding energy between faces includes that of their potentials, and spectra wouldn't show it as it stands. Members can differ in their site and coverage, and their own records have the known errors."], "members": [{"member": "bare Al(111)", "note": "1s of C in CO2, bonded to 2 O, and to Al of the surface; counted from free CO2's C bonded to 2 O; its sort is unchecked against measurements", "r²SCAN": -7.63, "RPBE": -7.36, "PBEsol": -7.27}, {"member": "bare Mo(110)", "note": "1s of C in CO2, bonded to 2 O, and to 2 Mo of the surface; counted from free CO2's C bonded to 2 O", "r²SCAN": -7.44, "RPBE": -7.17, "PBEsol": -6.9}, {"member": "bare Ru(0001)", "note": "1s of C in CO2, bonded to 2 O, and to 3 Ru of the surface; counted from free CO2's C bonded to 2 O", "r²SCAN": -6.43, "RPBE": -6.18, "PBEsol": -5.92}, {"member": "bare W(110)", "note": "1s of C in CO2, bonded to 2 O, and to 2 W of the surface; counted from free CO2's C bonded to 2 O; its sort is unchecked against measurements", "r²SCAN": -6.95, "RPBE": -6.73, "PBEsol": -6.52}], "agreement": {"margin": 0.1, "all methods": {"on_each_member's_sign": {"agree": 4, "disagree": 0}, "on_each_pair's_order": {"agree": 6, "disagree": 0}}, "RPBE against r²SCAN": {"on_each_member's_sign": {"agree": 4, "disagree": 0}, "on_each_pair's_order": {"agree": 6, "disagree": 0}, "mean_difference": 0.252, "mean_absolute_difference_as_percent_of_the_mean_size": 3.6, "mean_absolute_difference_in_changes_between_members_as_percent_of_their_mean_size": 4.2}, "PBEsol against r²SCAN": {"on_each_member's_sign": {"agree": 4, "disagree": 0}, "on_each_pair's_order": {"agree": 6, "disagree": 0}, "mean_difference": 0.46, "mean_absolute_difference_as_percent_of_the_mean_size": 6.5, "mean_absolute_difference_in_changes_between_members_as_percent_of_their_mean_size": 15.2}}}, {"quantity": "shift from the substrate's own line, of a surface atom that the species has changed, in eV", "methods_and_checks": ["Plane-wave PAW DFT in VASP 6.6.1, as the difference of total energies with and without a core hole, corrected on a surface for the hole's periodic images. Each functional takes the same structure, which r²SCAN+rVV10 in our DFT code relaxed, mostly from a learned potential's proposal. Each element's binding energies are tied to one measured line, so the functionals' agreement on their size shows little, and it's their changes between members that test them. The runs have a frozen core, and on our test molecules r²SCAN's 2p shifts of Al, Si, P and S were on average 6 to 7% larger than all-electron PySCF's, by up to 0.6 eV, and some metals' were off by as large a share or more. A small shift whose initial- and final-state parts nearly cancel can be off by a larger one. A member with unlike atoms of an element gives the sort that its note names. Unless the quantity names an element, that atom can be of another element from one member to the next, as the one that binds comes first. Outside metals each face has its own zero, its vacuum level, so a change of binding energy between faces includes that of their potentials, and spectra wouldn't show it as it stands. Members can differ in their site and coverage, and their own records have the known errors."], "members": [{"member": "bare Al(111)", "note": "2p3/2 of surface Al bonded to 7 Al, and to O of the species; its sort is unchecked against measurements", "r²SCAN": 0.42, "RPBE": 0.43, "PBEsol": 0.42}, {"member": "bare Mo(110)", "note": "3d5/2 of surface Mo bonded to 10 Mo, and to C of the species", "r²SCAN": -0.28, "RPBE": -0.29, "PBEsol": -0.3}, {"member": "bare Ru(0001)", "note": "3d5/2 of surface Ru bonded to 9 Ru, and to C of the species", "r²SCAN": -0.28, "RPBE": -0.27, "PBEsol": -0.27}, {"member": "bare W(110)", "note": "4f7/2 of surface W bonded to 10 W, and to O and C of the species; its sort is unchecked against measurements", "r²SCAN": 0.2, "RPBE": 0.18, "PBEsol": 0.19}], "agreement": {"margin": 0.1, "all methods": {"on_each_member's_sign": {"agree": 4, "disagree": 0}, "on_each_pair's_order": {"agree": 5, "disagree": 0, "too_close_to_tell": 1}}, "RPBE against r²SCAN": {"on_each_member's_sign": {"agree": 4, "disagree": 0}, "on_each_pair's_order": {"agree": 5, "disagree": 0, "too_close_to_tell": 1}, "mean_difference": -0.0025, "mean_absolute_difference_as_percent_of_the_mean_size": 4.2, "mean_absolute_difference_in_changes_between_members_as_percent_of_their_mean_size": 4.3}, "PBEsol against r²SCAN": {"on_each_member's_sign": {"agree": 4, "disagree": 0}, "on_each_pair's_order": {"agree": 5, "disagree": 0, "too_close_to_tell": 1}, "mean_difference": -0.005, "mean_absolute_difference_as_percent_of_the_mean_size": 3.4, "mean_absolute_difference_in_changes_between_members_as_percent_of_their_mean_size": 3.9}}}]}